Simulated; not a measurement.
{"formula": "TlNpO3(TeO3)", "space_group": "P1", "property": "refractive index and optical absorption", "method": {"name": "r²SCAN with spin–orbit coupling, by independent particles, with the shift that would give HSE06's gap without the coupling, and without excitons, local fields or phonons", "program": "dft", "known_error": "In our tests it missed 15 measured gaps of compounds of Tl, Pb or Bi by 0.4 eV on average, mostly too low, and eight refractive indices were 4% too high."}, "notes": ["Each transition is smeared by 0.1 eV, which limits how well an onset is placed.", "The remaining notes are on the crystal's structure and ground state.", "Where empty 5f levels set the gap, that in r²SCAN can be far narrower than a hybrid functional's, and we haven't tested it against measurement.", "With spin–orbit coupling a gap in r²SCAN is usually too narrow, so it needn't be nearer the real one than the gap without."], "structure": {"cell": {"a": 5.273, "b": 5.991, "c": 5.976, "alpha": 65.12, "beta": 88.05, "gamma": 89.71}, "sites": [["Tl", "1a", 0, 0, 0], ["Np", "1a", 0.4706, 0.3294, 0.3092], ["Te", "1a", 0.4761, 0.6873, 0.5862], ["O", "1a", 0.239, 0.5066, 0.0885], ["O", "1a", 0.2643, 0.9537, 0.4096], ["O", "1a", 0.2736, 0.4201, 0.5899], ["O", "1a", 0.6639, 0.6786, 0.3144], ["O", "1a", 0.6841, 0.1355, 0.542], ["O", "1a", 0.6705, 0.3084, 0.0499]], "relaxed_in": "r²SCAN", "starting_structure": "a calculated one from the Alexandria database"}, "values": {"refractive_index_at_long_wavelengths": 2.05, "electronic_permittivity": 4.2, "refractive_index_at_589_nm": 2.16, "refractive_index_at_589_nm_by_polarisation": {"at 34° from a": 1.98, "at 52° from c": 2.17, "at 41° from c": 2.32}, "birefringence_at_long_wavelengths": 0.252, "birefringence_at_589_nm": 0.336, "abbe_number": null, "onset_of_direct_absorption_at_1_per_μm_eV": 2.46, "onset_above_band_gap_eV": 0.07, "onset_of_direct_absorption_at_10_per_μm_eV": 3.36, "direct_absorption_at_589_nm_per_μm": 0, "efficiency_of_an_ideal_solar_cell_0.5_μm_thick_by_direct_absorption_percent": 12.9}, "ground_state": {"method": "r²SCAN", "program": "dft", "energy_above_hull_meV_per_atom": 152, "magnetic_order": "none"}, "notes_on_the_results": {"notes": ["Every transition is moved up by 1.37 eV, which without the coupling would make the least direct gap 2.63 eV, as in HSE06. The coupling narrows r²SCAN's least direct gap by 0.23 eV, to 1.03 eV, which the shift makes 2.40 eV. It narrows r²SCAN's band gap by 0.24 eV, and the same change turns the 2.62 eV in HSE06 into 2.38 eV.", "Some polarisation reaches 1 per μm at 2.40 eV, and at 2.56 eV all of them do, a spread of 0.16 eV. The first polarisation lies at 30° from c and the last at 43° from a, 79° apart.", "Up to 9 eV, the mean ε₂, smoothed by 0.1 eV, has a peak of 4.7 at 7.4 eV.", "The mean index rises by 0.1539 from 656 to 486 nm, for an Abbe number of 7.6, which doesn't count, since the crystal absorbs at or near those wavelengths.", "Sunlight (AM1.5G) offers 7.7 mA/cm² above the band gap of 2.38 eV, of which a film 500 nm thick on a mirror, with no reflection at its front, absorbs 6.7. With only the radiative loss of a perfect absorber with that gap, a film's efficiency would be 12.9%. That is as uncertain as the absorption near the edge.", "Without the coupling, by the same functional and shift, absorption would reach 1 per μm at 2.75 eV, which is 0.13 eV above its band gap of 2.62 eV; the spread between polarisations would be 0.50 eV; the index at 589 nm would be 2.13; a film's efficiency would be 7.2%.", "Local fields, which are strong in a molecule or a molecular ion, would lower the index most along its bonds, and can halve the birefringence. With an empty 5f shell, the real absorption can begin far under HSE06's gap. UO₃'s begins about 1 eV under it (Wei et al., Chem. Sci. 16, 6744, 2025), and uranyl salts absorb from 2.5 eV (Skrodzki et al., Sci. Rep. 8, 11629, 2018), though our HSE06 gives UO₂F₂ a gap of 5.0 eV. The shift exceeds the unshifted direct gap with the coupling, so the strength of the absorption near the edge is uncertain. r²SCAN misplaces the f levels of Np, so the transitions from or to them are unreliable."]}, "run_times": {"this_property": ["r²SCAN single point (9 atoms, 60 k-points): 21 s on 4 vCPUs (Intel Xeon).", "r²SCAN single point (9 atoms, 240 k-points): 8 s on 16 vCPUs (AMD EPYC).", "HSE06 single point with band energies (9 atoms, 100 k-points, bands at 9 k-points): 2.2 min on 16 vCPUs (AMD EPYC).", "r²SCAN+SOC single point with band energies (9 atoms, 60 k-points, with a search for the band edges over many further k-points): 4.9 min on 16 vCPUs (Intel Xeon).", "r²SCAN+SOC single point with independent-particle optics (9 atoms, 210 k-points, 1,680-point k-mesh for the optics, 92 empty bands): 34 min on 32 vCPUs (Intel Xeon).", "r²SCAN single point with independent-particle optics (9 atoms, 210 k-points, 1,680-point k-mesh for the optics, 46 empty bands): 4.2 min on 16 vCPUs (Intel Xeon).", "r²SCAN single point with independent-particle optics (9 atoms, 120 k-points, 46 empty bands, k·p interpolation between the k-points): 8.8 min on 4 vCPUs (Intel Xeon).", "Together these used 22 vCPU-hours."]}}